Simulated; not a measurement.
{"property": "formation energy and charge levels of a defect in a 2D semiconductor or insulator", "host": "monolayer BiOCl (matlockite type)", "formula": "BiOCl", "defect": "an adatom of Sb", "symbol": "Sb_ad", "series": ["Adatoms on monolayer BiOCl, with what is put in changing", "Monolayers with Sb as an adatom, with the host changing"], "method": "Plane-wave PAW DFT in our DFT code, on a free-standing monolayer that repeats only in its plane, with no symmetry and no vibrations. r²SCAN+rVV10 made 115 rough relaxations in a cell of 54 sites at one k-point, from different sites, remade bonds, random moves and net spins, and from the lowest neutral shapes among 120 relaxations in a learned potential. The search had no starts from the learned potential PET-MAD. In 3,051 other cases its starts gave a neutral form over 0.1 eV (4% of a typical gap) below the other first starts' in 1.0%, and such a form of another defect in 2.4%. That test covered only neutral states. r²SCAN+rVV10 relaxed the lowest few at each charge in the main cell of 150 sites at Γ, and HSE06, which has no dispersion here, relaxed the lowest few of those, and each charge's shape at the next. r²SCAN+rVV10 also tried HSE06's lowest. rev-vdW-DF2 relaxed only r²SCAN+rVV10's lowest, or failing that HSE06's. Each of these three functionals has its own lattice, which is held. Forces were brought under 0.025 eV/Å. The charges from −2 to +2 were tried. The screened hybrid is a single point on HSE06's structure. It is r²SCAN with a share of exact exchange that follows the sheet's calculated screening, from 16% at short range to 100% at long range. Spin–orbit coupling is only in the values that name it, which are single points with any moment along the normal. Each listed charge's lowest state in the main cell was tested by our DFT code's search for lower electronic states. A charged cell is corrected to a lone defect by our own form of the dielectric-slab correction (after Komsa and others, Phys. Rev. X 4, 031044), with r²SCAN+rVV10's static polarisabilities and the far atoms' potentials.", "lab_check_and_known_error": "This kind missed its lab check for levels, sites and ionisation energies, and passed it for the type of doping. The levels were measured by tunnelling in Mo and W dichalcogenides on substrates, while these sheets are free, and are themselves uncertain by 0.1 to 0.35 eV. With spin–orbit shifts added, HSE06's one-electron levels missed 21 measured depths by 0.30 eV on average (14% of the gap, against a mark of 10%), mostly by being shallower, and ordered 87% of clearly different pairs rightly. Its charge transition levels missed 12 by 0.29 eV (15%), the screened hybrid's by 0.27 (14%), and both ordered only 55% rightly. HSE06 had the measured type of doping in 24 of 26 cases, and the site, shape or spin in 10 of 14, some of them measured on thicker crystals, and two hosts' ionisation energies missed by 3% on average. Before doubtful measurements were set aside those were 25 of 29, 10 of 15 and, for three hosts, 6%. No formation energy was checked against a measurement. In r²SCAN+rVV10, and mostly in Mo and W dichalcogenides, a cell about twice as large moved formation energies and levels by 0.02 eV on average (under 1% of the mean energy or gap), though a shallow carrier's can move by 0.2. In that functional VASP repeated 49 formation energies to 0.02 eV on average (0.7% of their mean size), and 99 levels to under 0.01 eV (0.3% of the gap). In 59 cases from across this kind, a search with three times the starts found an HSE06 state that was over 0.1 eV lower (4% of a typical gap) at 10 of 195 charges, by up to 0.85 eV, though at none in a Mo or W dichalcogenide.", "definitions": "A defect counts as named while its guests stay near their sites and no other atom leaves its own by most of a bond. Other defects of the same atoms, such as swaps, weren't searched in full. Charge transition levels are thermodynamic, between the lowest shapes and spins found at each charge, and include the weakly screened energy of charging a sheet in vacuum. Of the band gaps, only the screened hybrid's and G₀W₀'s have that energy too, so a level just beyond another method's edge (a negative depth) can be inside a free sheet's gap. The screened hybrid's depths can be a few tenths of an eV too large, as its gap is mostly wider than G₀W₀'s and lacks spin–orbit coupling. A substrate or a dielectric would narrow the gap, and make donors and acceptors shallower. A carrier spreads over the cell if its mean weight on the outer half of the atoms is over 60% of that on all. A charge that is only such a carrier isn't counted, and a method that doesn't hold a charge has no value for its levels. A defect that is positive at mid-gap acts as a donor, and one that is negative as an acceptor, while a neutral one may still be a deep trap. There two charges are given where a level lies within 0.1 eV, and a neutral defect's spread carrier counts as given up. The screening length is 2π times the in-plane polarisability. One-electron levels are Kohn–Sham eigenvalues above that method's valence band, aligned by the far atoms with no charge correction. They're among the ten bands on either side of the last filled one, less those that spread over the cell. Without spin or spin–orbit coupling each holds two electrons. HSE06's solid reservoirs have r²SCAN+rVV10's cells, which are scaled to its own minimum unless they hold layers, chains or molecules. In a limit that is rich in one of the host's elements, the monolayer sets the other's, and no further compound is considered. A method in which the monolayer is unstable against its elements has no such limits. Heights count from the bent sheet, and nearest atoms are in Å from the defect's middle, with z along the normal. Moments are Hirshfeld's. A small v is a vacancy.", "notes": ["Sb_ad(+1) is counted, in r²SCAN+rVV10 and the runs that start from it, with a net spin of 2 μB and another shape. There: One Sb lies 2.42 Å beyond the sheet's outer plane of atoms, leaning from its nearest atom, with 1 Cl at 2.45 Å.", "Sb_ad(0) is counted, in r²SCAN+rVV10 and the runs that start from it, with another shape. There: One Sb lies 2.65 Å beyond the sheet's outer plane of atoms, in line with a site of Bi along the normal, with 1 Bi at 4.03 Å. No covalent bond's length joins the Sb to the sheet.", "At the charge +2 the atoms ended in HSE06 as another defect than when neutral, or didn't settle, so the levels and the stable charges leave it out.", "The charge -3 wasn't tried, and may be stable too.", "In HSE06 the charge -2 is stable over less than 0.15 eV, which is within the method's error."], "host_values": {"lattice_constants_Å": {"HSE06": [3.855], "r²SCAN+rVV10": [3.851], "rev-vdW-DF2": [3.877]}, "bonds_in_HSE06_Å": {"Bi–O": [2.3], "Bi–Cl": [3.06]}, "band_gap_eV": {"HSE06": 3.77, "screened hybrid": 4.93, "r²SCAN+rVV10": 3.2, "rev-vdW-DF2": 2.75, "r²SCAN+rVV10 with spin–orbit coupling": 2.85, "G₀W₀ from r²SCAN, on HSE06's structure": 4.82}, "valence_band_from_the_vacuum_eV": {"HSE06": -8.18, "screened hybrid": -8.81, "r²SCAN+rVV10": -7.71, "rev-vdW-DF2": -7.66, "r²SCAN+rVV10 with spin–orbit coupling": -7.74}, "static_screening_length_in_r²SCAN+rVV10_Å": 226.0, "carriers_trapped_by_the_perfect_sheet": {"about": "In the same cells and methods, the sheet with no defect was searched for a pair of holes or of electrons that traps itself, from joined atoms and broken bonds, and in HSE06 for a single carrier, from a few distortions. A positive depth means that they are lower trapped than in the band, and a negative one that the state is metastable. No barrier to trapping was calculated, and none of this was checked against a measurement.", "states": [{"carriers": "two electrons", "structure_in_HSE06": "Of the host's atoms, these have drawn together: Bi–Bi from 3.86 to 3.00 Å. Of the host's atoms, these have drawn apart: Bi–O from 2.30 to 2.90 Å and Bi–O from 2.30 to 2.91 Å.", "transition": "(0/-2)", "below_the_conduction_band_eV": {"HSE06": -0.48, "screened hybrid": 0.02, "r²SCAN+rVV10": -0.71}}, {"carriers": "a hole", "structure_in_HSE06": "No bond is made or broken. The largest moment is 0.16 μB, on Bi.", "transition": "(+1/0)", "above_the_valence_band_eV": {"HSE06": -0.05, "screened hybrid": 0.51}}, {"carriers": "two holes", "structure_in_HSE06": "One O lies 1.30 Å sideways from a site of O, with 1 O at 1.45 Å and 2 Bi at 2.29 Å. From it, that site's other neighbours are 3 O at 3.00 (×2) and 3.87 Å and 2 Bi at 3.45 Å.", "transition": "(+2/0)", "above_the_valence_band_eV": {"HSE06": 0.07, "screened hybrid": 0.5, "r²SCAN+rVV10": -0.53}}]}, "formation_energy_eV_per_formula_unit": {"HSE06": -3.67, "r²SCAN+rVV10": -4.31, "rev-vdW-DF2": -4.11}}, "formation_energy_when_neutral_eV": {"caution": "Some of these results are doubtful; see the notes after them.", "from solid Sb (R-3m)": {"HSE06": 2.47, "r²SCAN+rVV10": 2.57, "rev-vdW-DF2": 2.67}, "notes_on_the_results": {"caution": ["At the charge 0, r²SCAN+rVV10 has another shape or spin than HSE06, and rev-vdW-DF2 starts from that."]}}, "energy_released_as_the_free_neutral_atom_joins_the_sheet_eV": {"HSE06": 0.02, "r²SCAN+rVV10": 0.22, "rev-vdW-DF2": 0.25}, "charge_with_the_Fermi_level_at_mid_gap": {"HSE06": "+1", "screened hybrid": "+1", "r²SCAN+rVV10": "+1", "rev-vdW-DF2": "+1"}, "charges_stable_within_the_gap": {"HSE06": [1, 0, -1, -2], "screened hybrid": [1, 0, -1, -2]}, "charge_transition_levels": [{"transition": "(+1/0)", "from_the_vacuum_eV": {"HSE06": -5.62, "screened hybrid": -5.84, "r²SCAN+rVV10": -5.61, "rev-vdW-DF2": -5.61, "r²SCAN+rVV10 with spin–orbit coupling": -5.61}, "above_the_valence_band_eV": {"HSE06": 2.56, "screened hybrid": 2.97, "r²SCAN+rVV10": 2.1, "rev-vdW-DF2": 2.05, "r²SCAN+rVV10 with spin–orbit coupling": 2.13}, "below_the_conduction_band_eV": {"HSE06": 1.21, "screened hybrid": 1.96, "r²SCAN+rVV10": 1.09, "rev-vdW-DF2": 0.7, "r²SCAN+rVV10 with spin–orbit coupling": 0.72}, "notes_on_the_results": {"caution": ["At the charge +1, r²SCAN+rVV10 has another shape or spin than HSE06, and rev-vdW-DF2 starts from that. At the charge 0, r²SCAN+rVV10 has another shape or spin than HSE06, and rev-vdW-DF2 starts from that."]}}, {"transition": "(0/-1)", "caution": "Some of these results are doubtful; see the notes after them.", "from_the_vacuum_eV": {"HSE06": -5.16, "screened hybrid": -5.11, "r²SCAN+rVV10": -4.85, "rev-vdW-DF2": -4.96, "r²SCAN+rVV10 with spin–orbit coupling": -5.28}, "above_the_valence_band_eV": {"HSE06": 3.02, "screened hybrid": 3.7, "r²SCAN+rVV10": 2.87, "rev-vdW-DF2": 2.7, "r²SCAN+rVV10 with spin–orbit coupling": 2.46}, "below_the_conduction_band_eV": {"HSE06": 0.75, "screened hybrid": 1.23, "r²SCAN+rVV10": 0.33, "rev-vdW-DF2": 0.06, "r²SCAN+rVV10 with spin–orbit coupling": 0.39}, "notes_on_the_results": {"caution": ["At the charge 0, r²SCAN+rVV10 has another shape or spin than HSE06, and rev-vdW-DF2 starts from that. At the charge -1 the same atoms were 0.7 eV lower as another defect, in r²SCAN+rVV10's rough search, which isn't counted."]}}, {"transition": "(-1/-2)", "caution": "Some of these results are doubtful; see the notes after them.", "from_the_vacuum_eV": {"HSE06": -4.47, "screened hybrid": -4.4, "r²SCAN+rVV10": -4.33, "rev-vdW-DF2": -4.57, "r²SCAN+rVV10 with spin–orbit coupling": -4.68}, "above_the_valence_band_eV": {"HSE06": 3.7, "screened hybrid": 4.41, "r²SCAN+rVV10": 3.38, "rev-vdW-DF2": 3.09, "r²SCAN+rVV10 with spin–orbit coupling": 3.06}, "below_the_conduction_band_eV": {"HSE06": 0.07, "screened hybrid": 0.53, "r²SCAN+rVV10": -0.19, "rev-vdW-DF2": -0.33, "r²SCAN+rVV10 with spin–orbit coupling": -0.21}, "notes_on_the_results": {"caution": ["At the charge -1 the same atoms were 0.7 eV lower as another defect, in r²SCAN+rVV10's rough search, which isn't counted."]}}], "agreement_of_the_methods": "HSE06, r²SCAN+rVV10 and rev-vdW-DF2 agree on the sign of the formation energy from the elements, and span 0.20 eV, or 7% of the largest. HSE06, screened hybrid, r²SCAN+rVV10 and rev-vdW-DF2 agree on its charge at mid-gap. From the vacuum, the 4 functionals' (+1/0) levels span 0.23 eV, or 6% of HSE06's gap. From the vacuum, the 4 functionals' (0/-1) levels span 0.31 eV, or 8% of HSE06's gap. From the vacuum, the 4 functionals' (-1/-2) levels span 0.24 eV, or 6% of HSE06's gap.", "states": [{"charge": 1, "method": "HSE06", "net_spin_μB": 0, "structure": "One Sb lies 1.72 Å beyond the sheet's outer plane of atoms, bridging two atoms, with 2 Cl at 2.49 Å and 1 Bi at 3.30 Å. Of the host's atoms, these have drawn apart: Bi–Cl from 3.06 to 3.52 Å (×2).", "Bader_charges_e": ["Sb +0.75"], "one_electron_levels_in_the_gap_eV": {"HSE06": ["2.27: filled, 66% on Sb, 16% on Cl, 10% on Bi, 8% on O"], "r²SCAN+rVV10 with spin–orbit coupling": ["0.68: filled", "1.03: filled", "2.77: empty"]}, "charge_correction_eV": 0.65, "nearest_atoms": ["Sb 0.00 0.00 4.45", "Cl 1.11 1.83 3.18", "Cl 1.11 -1.83 3.18", "Bi -1.05 0.00 1.33", "Cl -2.90 -1.93 2.68", "Cl -2.90 1.93 2.68", "Bi 3.02 0.00 1.25", "O 1.02 0.00 0.13"]}, {"charge": 0, "method": "HSE06", "net_spin_μB": 3, "structure": "One Sb lies 3.34 Å beyond the sheet's outer plane of atoms, in line with a site of Bi along the normal, with 1 Bi at 4.74 Å. No covalent bond's length joins the Sb to the sheet.", "largest_moments_μB": ["Sb 2.90"], "Bader_charges_e": ["Sb +0.03"], "one_electron_levels_in_the_gap_eV": {"HSE06": ["2.02 (×3): up, filled, 96% on Sb"], "r²SCAN+rVV10 with spin–orbit coupling": ["1.62: filled", "1.71: filled", "2.05: filled"]}, "nearest_atoms": ["Sb 0.00 0.00 6.00", "Cl -1.93 -1.93 2.66", "Cl 1.94 -1.93 2.66", "Cl -1.93 1.94 2.66", "Cl 1.94 1.94 2.66", "Bi 0.00 0.00 1.26"], "next_states_found": [{"higher_by_eV": {"HSE06": 0.58}, "net_spin_μB": 1, "structure": "One Sb lies 2.74 Å beyond the sheet's outer plane of atoms, in line with a site of Bi along the normal, with 1 Bi at 4.12 Å. No covalent bond's length joins the Sb to the sheet."}, {"higher_by_eV": {"HSE06": 1.05}, "net_spin_μB": 1, "structure": "One Sb lies 1.73 Å beyond the sheet's outer plane of atoms, bridging two atoms, with 2 Cl at 2.50 Å and 1 Bi at 3.33 Å."}]}, {"charge": -1, "method": "HSE06", "net_spin_μB": 2, "structure": "One Bi lies 1.41 Å outwards from a site of Bi, with 4 Cl at 2.76 Å and 1 Sb at 2.92 Å. From it, that site's other neighbours are 4 O at 3.42 Å. One Sb lies 2.93 Å beyond the sheet's outer plane of atoms, in line with a site of Bi along the normal, with 1 Bi at 2.92 Å.", "largest_moments_μB": ["Sb 1.86"], "Bader_charges_e": ["Bi +1.29", "Sb +0.01"], "one_electron_levels_in_the_gap_eV": {"HSE06": ["0.65: up, filled, 49% on Sb, 31% on Bi, 14% on Cl, 6% on O", "1.21 (×2): up, filled, 88% on Sb, 8% on Cl", "1.01: down, filled, 46% on Sb, 37% on Bi, 12% on Cl, 6% on O", "3.74 (×2): down, empty, 70% on Sb, 15% on Cl, 13% on Bi"], "r²SCAN+rVV10 with spin–orbit coupling": ["0.59: filled", "0.78: filled", "1.06: filled", "1.34: filled", "2.82: empty"]}, "charge_correction_eV": 0.52, "nearest_atoms": ["Bi 0.00 0.00 2.70", "Sb 0.00 0.00 5.63", "O 2.08 0.00 -0.02", "O 0.00 2.08 -0.02", "O 0.00 -2.07 -0.02", "O -2.07 0.00 -0.02", "Cl -1.94 1.96 2.87", "Cl -1.95 -1.95 2.87", "Cl 1.95 1.95 2.87", "Cl 1.96 -1.94 2.87", "Bi 1.87 1.87 -1.16", "Bi 1.87 -1.86 -1.16", "Bi -1.86 1.87 -1.16", "Bi -1.86 -1.86 -1.16", "Bi 0.00 -3.86 1.23", "Bi 3.87 0.00 1.23", "Bi -3.86 0.00 1.23", "Bi 0.00 3.87 1.23", "Cl 0.00 0.00 -2.63", "O 1.97 3.89 0.05", "O 1.97 -3.88 0.05", "O 3.89 1.97 0.05", "O 3.89 -1.96 0.05", "O -3.88 1.97 0.05", "O -1.96 3.89 0.05", "O -3.88 -1.96 0.05", "O -1.96 -3.88 0.05"]}, {"charge": -2, "method": "HSE06", "net_spin_μB": 1, "structure": "One Bi lies 2.17 Å outwards from a site of Bi, with 1 Sb at 2.72 Å and 2 Cl at 2.84 Å. From it, that site's other neighbours are 2 Cl at 3.07 Å and 4 O at 4.09 Å. One Sb lies 3.49 Å beyond the sheet's outer plane of atoms, in line with a site of Bi along the normal, with 1 Bi at 2.72 Å.", "largest_moments_μB": ["Sb 1.02"], "Bader_charges_e": ["Bi +0.93", "Sb -0.29"], "one_electron_levels_in_the_gap_eV": {"HSE06": ["1.06: up, filled, 46% on Sb, 36% on Bi, 17% on Cl", "1.47: up, filled, 84% on Sb, 8% on Cl, 7% on Bi", "1.91: up, filled, 74% on Sb, 16% on Bi, 9% on Cl", "1.23: down, filled, 45% on Sb, 38% on Bi, 15% on Cl", "2.26: down, filled, 58% on Sb, 27% on Bi, 14% on Cl", "3.47: down, empty, 62% on Sb, 22% on Bi, 14% on Cl"], "r²SCAN+rVV10 with spin–orbit coupling": ["0.71: filled", "0.85: filled", "1.19: filled", "1.75: filled", "2.00: filled"]}, "charge_correction_eV": 2.49, "nearest_atoms": ["Bi 0.00 0.00 3.45", "Sb 0.00 0.00 6.18", "O -2.09 0.01 -0.06", "O 0.01 -2.09 -0.06", "O -0.01 2.09 -0.06", "O 2.09 -0.01 -0.06", "Cl 1.97 1.98 2.94", "Cl -1.97 -1.97 2.94", "Cl -2.12 2.12 2.77", "Cl 2.12 -2.12 2.78", "Bi -1.87 -1.87 -1.17", "Bi 1.87 1.87 -1.17", "Bi -1.87 1.87 -1.18", "Bi 1.87 -1.87 -1.18", "Bi -0.02 3.82 1.24", "Bi 3.82 -0.02 1.24", "Bi -3.82 0.02 1.24", "Bi 0.02 -3.82 1.24", "Cl 0.00 0.00 -2.66", "O 3.87 1.96 0.06", "O -3.87 -1.96 0.06", "O -1.96 -3.87 0.06", "O 1.96 3.87 0.06", "O 3.89 -1.97 0.04", "O -1.97 3.89 0.04", "O -3.89 1.97 0.04", "O 1.97 -3.89 0.04"]}], "lowest_neutral_shapes_of_the_search": [{"method": "r²SCAN+rVV10, roughly, in the small cell", "above_the_lowest_eV": 0.0, "net_spin_μB": 3, "structure": "One Sb lies 2.68 Å beyond the sheet's outer plane of atoms, in line with a site of Bi along the normal, with 1 Bi at 4.06 Å. No covalent bond's length joins the Sb to the sheet."}, {"method": "r²SCAN+rVV10, roughly, in the small cell", "above_the_lowest_eV": 0.38, "net_spin_μB": 1, "structure": "One Sb lies 1.73 Å beyond the sheet's outer plane of atoms, with 1 Cl at 2.49 Å and 1 Bi at 3.15 Å. Of the host's atoms, these have drawn apart: Bi–Cl from 3.06 to 3.56 Å."}, {"method": "r²SCAN+rVV10, roughly, in the small cell", "above_the_lowest_eV": 0.47, "net_spin_μB": 1, "structure": "One Sb lies 2.48 Å beyond the sheet's outer plane of atoms, in line with a site of Bi along the normal, with 1 Bi at 3.84 Å. No covalent bond's length joins the Sb to the sheet."}, {"method": "r²SCAN+rVV10, roughly, in the small cell", "above_the_lowest_eV": 0.51, "net_spin_μB": 1, "structure": "One Sb lies 2.08 Å beyond the sheet's outer plane of atoms, with 1 Cl at 2.94 Å and 1 Bi at 3.47 Å."}], "run_times": ["r²SCAN+rVV10 single point in our DFT code (54 atoms): 20 s on 4 vCPUs (AMD EPYC).", "r²SCAN+rVV10 rough relaxations of the search, up to eight in turn, in our DFT code, 22 runs (55 atoms): 78 to 7,290 s each on 4 vCPUs (AMD EPYC 9755).", "relaxations with a learned potential, and not DFT (55 atoms): 8 s on one shared H100.", "r²SCAN+rVV10 single point in our DFT code, 7 runs (150 to 151 atoms): 66 to 355 s each on 16 vCPUs (AMD EPYC, AMD EPYC 9755, Intel Xeon 6975P-C).", "r²SCAN+rVV10 relaxation in our DFT code, 13 runs (151 atoms): 318 to 1,165 s each on 16 vCPUs (AMD EPYC 9755, Intel Xeon Platinum 8375C).", "HSE06 single point in our DFT code (150 atoms): 15 s on one H200.", "HSE06 relaxation in our DFT code, 18 runs (151 atoms): 21 to 107 s each on one H100.", "HSE06 search for a lower electronic state in our DFT code, 5 runs (151 atoms): 47 to 68 s each on one H100.", "r²SCAN+rVV10 search for a lower electronic state in our DFT code, 6 runs (151 atoms): 602 to 929 s each on 16 vCPUs (AMD EPYC 9755).", "screened hybrid single point in our DFT code (150 atoms): 45 s on one H200.", "screened hybrid single point with a search for a lower electronic state in our DFT code, 5 runs (151 atoms): 64 to 178 s each on one H100.", "rev-vdW-DF2 single point in our DFT code (150 atoms): 45 s on 16 vCPUs (AMD EPYC).", "rev-vdW-DF2 relaxation with a search for a lower electronic state in our DFT code, 5 runs (151 atoms): 531 to 626 s each on 16 vCPUs (AMD EPYC 9755, Intel Xeon Platinum 8375C).", "r²SCAN+rVV10 spin–orbit single point in our DFT code (150 atoms): 15 s on one H200.", "r²SCAN+rVV10 spin–orbit single point with a search for a lower electronic state in our DFT code, 5 runs (151 atoms): 44 to 61 s each on one H100."]}